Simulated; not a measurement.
{"formula": "GeO2", "space_group": "P3_121", "property": "point defect", "of": {"defect": "interstitial H"}, "method": {"name": "HSE06 supercell at one k-point, with the atoms relaxed from where r²SCAN left them after a search in PBEsol, and corrected for its size, with r²SCAN's changes of energy in a larger supercell of 162 atoms", "program": "VASP 6.6.1, with our DFT code for the band gap and the permittivities, and pydefect 0.10.1 for the correction", "known_error": "This sort of defect wasn't checked systematically, but donors' levels deeper than 0.1 eV were 0.3 eV from measured ones on average, and anion vacancies' 0.5 eV; those tests had no larger supercell and no relaxation in the hybrid."}, "notes": ["Charges from +1 to −1 were calculated, in a supercell of 72 atoms whose images lie 10.0 Å apart. There, at one mean-value k-point, away from Γ, VASP relaxed 15 defect structures with PBEsol, and then, with r²SCAN, the best at each charge that the defect held. A relaxation stops, often at its first step in the second functional, once it is predicted to gain under 4 meV more in the first or 8 meV in the second, and that gain is counted. One that runs out of steps may have up to 50 meV left. The size correction (after Kumagai and Oba) uses a static permittivity of 5.9 to 6.0 by axis.", "Only the nearest neighbours are listed, so longer bonds may be left out.", "The remaining notes are on the crystal's structure and ground state.", "A real form can lie above another if it is made at high pressure or temperature. DFT can also misrank two forms, as r²SCAN puts rutile above anatase, and hcp Co above bcc.", "The gap in r²SCAN is typically 20 to 30% too narrow, by our tests."], "caution": "Some of these results are doubtful; see the notes after them.", "structure": {"cell": {"a": 4.988, "c": 5.676}, "sites": [["Ge", "3a", 0.4511, 0, "1/3"], ["O", "6c", 0.093, 0.6969, 0.4233]], "relaxed_in": "r²SCAN", "starting_structure": "a measured one from the Crystallography Open Database"}, "values": {"host_band_gap_eV": 5.59, "stable_charges": null, "transition_levels": [{"charges": "+1/-1", "above_valence_band_eV": null, "below_conduction_band_eV": null}]}, "ground_state": {"method": "r²SCAN", "program": "our DFT code", "energy_above_hull_meV_per_atom": 58, "magnetic_order": "none"}, "notes_on_the_results": {"notes": ["VASP then relaxed the perfect cell and three of the defect's structures in HSE06, on the same lattice. The perfect cell's atoms moved by up to 0.02 Å, which gained 0.10 eV, and the defect's structures were given the same moves beforehand. The valence-band top is the perfect cell's highest level, moved by r²SCAN's step from its k-point to the true top. The gap of 5.59 eV is HSE06's by our DFT code on r²SCAN's structure, plus the 0.13 eV by which relaxing widened it at the cell's k-point.", "With r²SCAN, VASP also relaxed the states that are stable or nearly so in a larger supercell, of 162 atoms whose images lie 14.3 Å apart, and corrected them likewise. That changed their energies by −0.03 eV at +1, −0.03 eV at 0 and 0.00 eV at −1. HSE06 wasn't run in that cell, and its energies at those charges are given the same changes.", "As the Fermi level rises through the gap, the defect's charge seems to go from +1 to −1. (+1/−1) isn't settled: at a charge of 0, the study in r²SCAN, with self-interaction taken out, traps its electron, and the hybrid binds it less than that study does, and by under 0.6 eV if at all, starting from a structure from that study. Whatever that state's energy, the charges +1 and −1 cross 5.00 eV above the valence-band top and 0.59 eV below the conduction-band bottom, so the donor level is at least that deep. The charge of −1 may not be stable at all, since the state at a charge of 0 may lie lower.", "Counting from the valence-band top, the study from r²SCAN's energies, in HSE06's gap of 5.46 eV on r²SCAN's structure, has (+1/0) at 4.61 eV; (0/−1) unsettled at 5.11 eV. That study's energy at a charge of 0 isn't plain r²SCAN's, whose self-interaction tends to spread a carrier. The trapped electron's energy is taken from its orbital, as calculated in the same structure without that carrier. Not all of that study's levels are settled.", "At a charge of +1, it has 1 O at 1.00 Å. At a charge of −1, it has 1 Ge at 1.53 Å.", "The defect's own relaxation in HSE06 gained 0.05 eV at +1 and 0.00 eV at −1. With self-interaction taken out, the study in r²SCAN traps an electron 0.86 eV from the conduction-band bottom, at a charge of 0. Methods can differ by half an eV or more on such a carrier, even on one structure.", "From H₂ gas at 1000 K and 1 bar, whatever else that would form, H⁺ costs −2.72 eV with the Fermi level at the valence-band top.", "These further numbers aren't settled. A state at a charge of 0 isn't counted, since a carrier is bound less than in r²SCAN with its self-interaction taken out. If it is counted, then by HSE06's own states, at +1, 0 and −1, the metastable (+1/0) lies 0.32 eV below the conduction-band bottom.", "HSE06 often makes so wide a gap too narrow, by a few tenths of an eV or, in the widest, by over 2 eV, so levels may lie further from one edge or both than is given, and one just inside the true gap may be missed.", "The remaining notes are on the crystal's structure and ground state.", "The crystal lies 58 meV per atom above another structure of this formula, one from the Materials Project in space group P4_2/mnm."]}, "run_times": {"this_property": ["Our DFT code, r²SCAN single point (9 atoms, 100 k-points): 4 s on 4 vCPUs (AMD EPYC).", "Our DFT code, HSE06 single point with band energies (9 atoms, 4×4×4 k-mesh, bands at 3 k-points): 20 s on 16 vCPUs (AMD EPYC).", "Our DFT code, r²SCAN single point with band energies (9 atoms, 144 k-points, bands at 4 k-points): 5 s on 4 vCPUs (AMD EPYC).", "Our DFT code, r²SCAN DFPT Γ-point phonons, permittivity and Born charges with their ground state (9 atoms, 100 k-points, 100-point k-mesh for the density and further k-points of its own for the field's response): 9 s on 16 vCPUs (AMD EPYC).", "pydefect, finite-size charge corrections, 24 runs: 2 to 6 s each on 4 vCPUs, summing to 66 s.", "Its runs, timed or not, include those on the perfect crystal, and the semilocal search for the defect's structures."]}}